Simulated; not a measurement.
{"conductor": "WSi2 (C11b)", "grain_boundary": "asymmetric 56° boundary (-1 1 -10)/(1 0 1)", "series": ["Asymmetric high-angle grain boundaries in WSi2 (C11b)"], "method_of_the_energies": "Plane-wave PAW DFT in our DFT code, at 0 K, without vibrations or spin–orbit coupling. The periodic cell has 252 atoms, and two boundaries about 16 Å apart, which an inversion makes alike. r²SCAN relaxed its atoms (to 0.015 eV/Å, on a coarser mesh, and without the program's test for saddles) and its third vector. The energies are single points on a mesh of 20 k-points in the whole zone, in a single layer along the normal, with a Gaussian smearing of 0.15 eV extrapolated to none, and with the search for lower electronic states on. Those in PBEsol and RPBE are on r²SCAN's structures, scaled evenly to each method's own bulk volume. The plane waves fade out smoothly around 450 eV in r²SCAN, 450 eV in PBEsol and 450 eV in RPBE. The boundary's energy is the excess over the perfect crystal, strained as each grain is, on the same k-points in the plane, so that much of their error cancels.", "method_of_the_resistance": "Landauer transmission at zero bias between two semi-infinite perfect crystals, from plane-wave PAW DFT in our DFT code, in r²SCAN, PBEsol, LAK (the meta-GGA of Lebeda, Aschebrock and Kümmel) and PBEsol+SOC (with spin–orbit coupling), all on one structure. The junction's potential comes from a slab of 453 atoms, with about 20 Å or more of each crystal, k-points that span 38 Å or more, a Gaussian smearing of 0.1 eV and no search for lower electronic states. Each crystal's potential comes from a bulk run of its own. The plane waves fade out smoothly around 330 eV in r²SCAN, 330 eV in PBEsol, 570 eV in LAK and 330 eV in PBEsol+SOC. The conductance per area, G, is averaged over the electrons' energies at 300 K, with the atoms at rest, and is summed over 128 inequivalent k-points in r²SCAN, on a fixed mesh of 18×14. With G₁ and G₂ the perfect crystals' ballistic conductances, the specific resistance is 1/G − (1/G₁ + 1/G₂)/2, a formula that takes the arriving electrons' directions to be randomised. 1 fΩ m² is 10⁻¹⁵ Ω m². The junction is one boundary of the periodic cell, cut midway to the next on each side, and not relaxed again. The program's second, refined self-consistent run was left out.", "structure_found_by": "Learned potentials only proposed the structures. 4 independent searches, and one more from their best, made 7,976 trials on the learned PET-MAD-XS, many with annealing, that varied the grains' slide and the boundary's number of atoms, and exchanged unlike atoms, at the crystal's own composition. The learned PET-MAD ranked the best, and another learned potential annealed the lowest again. r²SCAN relaxed 27 candidates, and this is the lowest that ended soundly, as the relaxation's mesh ranked them. No larger repeat was tried, and the search kept the boundary to a layer about 10 Å thick.", "tests": "These tests began from our usual meshes, which have a single layer of k-points along the normal. We tested one randomly drawn high-angle boundary in each of nine conductors, in r²SCAN. Grains about 1.7 times as thick changed the energy by at most 3%. Outside MoSi2, they changed the resistance by 4% in Cu and by under 2% in the rest. In six, 18 Å of each crystal in place of 11, and a finer sum over k-points, each changed the resistance by under 1%. MoSi2's changed by 7% with a longer slab and by 2% with a finer sum. Searches twice as long, from other seeds, changed the energy by at most 1.9% for eight boundaries in elemental metals and eight in compounds, but two of their resistances by 5 and 9%. For one boundary each in CoAl, RhAl, IrAl, NiSi and NiSi2, 22 Å of each crystal in place of 15 changed the resistance by at most 0.4%, though a crystal's potential had strayed by up to 0.5 eV. On 15 ordered grain boundaries in 11 conductors, 25 Å of each crystal in the slab changed the resistance by at most 0.5%. As a second code, SIESTA with TBtrans repeated 21 of our smaller general boundaries and faults in PBEsol, on the same structures and by the same formula. Of those, 9 had guests, and all were drawn at random. Our DFT code's whole resistance differed from SIESTA's by a median 0.9%, and by at most 19%.", "lab_check": "We found no usable measurement of the resistance of a boundary or fault in such a compound. On elemental metals' clean boundaries this method missed its lab check, as in earlier studies, since real polycrystals resisted up to several times as much. These energies haven't been compared with measurements.", "geometry": {"chosen": "At random, from the boundaries with unlike planes on the two sides that fit a small periodic cell, are turned by over 15° and lie over 10° from a symmetric one. It stands for a general boundary, but isn't a draw from a real film's.", "lower grain": {"plane": "(-1 1 -10)", "along_x": "[-1 -1 0]"}, "upper grain": {"plane": "(1 0 1)", "along_x": "[1 -5 -1]"}, "disorientation_deg": 56, "that_smallest_equivalent_rotation's_axis_from_the_boundary's_normal_deg": 82, "largest_strain_of_either_grain_in_the_plane_percent": 0.31, "r²SCAN_lattice_constants_A": [3.212, 3.212, 7.804]}, "doubts": ["Some of these results are doubtful; see the notes after them."], "energy_J_m2": {"r²SCAN": 2.48, "PBEsol": 2.42, "RPBE": 2.18}, "resistance": {"r²SCAN": {"specific_resistance_fOhm_m2": 14.0, "conductance_per_fOhm_m2": 0.04803, "perfect_crystal's_ballistic_conductance_per_fOhm_m2": {"lower grain": 0.15, "upper grain": 0.145}, "percent_of_channels_reflected": {"lower grain": 67.9, "upper grain": 67.0}, "percent_that_must_reflect_for_want_of_a_channel_at_the_same_wavevector_of_this_cell": {"lower grain": 21.0, "upper grain": 19.0}, "change_in_the_resistance_on_every_other_k_point_percent": -3.0}, "PBEsol": {"specific_resistance_fOhm_m2": 12.7, "conductance_per_fOhm_m2": 0.0527, "perfect_crystal's_ballistic_conductance_per_fOhm_m2": {"lower grain": 0.164, "upper grain": 0.156}, "percent_of_channels_reflected": {"lower grain": 67.8, "upper grain": 66.2}, "percent_that_must_reflect_for_want_of_a_channel_at_the_same_wavevector_of_this_cell": {"lower grain": 20.0, "upper grain": 16.0}, "change_in_the_resistance_on_every_other_k_point_percent": -3.1}, "LAK": {"specific_resistance_fOhm_m2": 15.2, "conductance_per_fOhm_m2": 0.0448, "perfect_crystal's_ballistic_conductance_per_fOhm_m2": {"lower grain": 0.141, "upper grain": 0.14}, "percent_of_channels_reflected": {"lower grain": 68.3, "upper grain": 68.0}, "percent_that_must_reflect_for_want_of_a_channel_at_the_same_wavevector_of_this_cell": {"lower grain": 21.0, "upper grain": 20.0}, "change_in_the_resistance_on_every_other_k_point_percent": -3.0}, "PBEsol+SOC": {"specific_resistance_fOhm_m2": 13.7, "conductance_per_fOhm_m2": 0.04961, "perfect_crystal's_ballistic_conductance_per_fOhm_m2": {"lower grain": 0.16, "upper grain": 0.151}, "percent_of_channels_reflected": {"lower grain": 69.0, "upper grain": 67.1}, "percent_that_must_reflect_for_want_of_a_channel_at_the_same_wavevector_of_this_cell": {"lower grain": 21.0, "upper grain": 16.0}, "change_in_the_resistance_on_every_other_k_point_percent": -0.9}}, "its_range_across_methods_as_percent_of_their_mean": 17.9, "resistivity_that_one_such_boundary_across_a_line_every_10_nm_would_add_uOhm_cm": {"r²SCAN": 140, "PBEsol": 127, "LAK": 152, "PBEsol+SOC": 137}, "resistance_over_that_of_a_wall_that_scatters_every_electron_at_random": {"r²SCAN": 2.1, "PBEsol": 2.0, "LAK": 2.1, "PBEsol+SOC": 2.1}, "copper_by_the_same_methods": {"of": "the mean of six asymmetric high-angle grain boundaries", "specific_resistance_fOhm_m2": {"r²SCAN": 0.185, "PBEsol": 0.184, "LAK": 0.19}, "this_one's_over_that": {"r²SCAN": 76, "PBEsol": 69, "LAK": 80}}, "another_form_of_this_boundary": {"about": "In r²SCAN, the highest form on which one of the searches ended, as the relaxation's mesh ranked them.", "energy_J_m2": 2.53, "specific_resistance_fOhm_m2": 13.2}, "the_boundary": {"about": "In r²SCAN, against the perfect crystal with as many atoms. An atom is disturbed if its dozen or so nearest neighbours lie, as a root mean square, over 0.26 Å from their places on either side, where one of the wrong element counts as missing.", "repeat's_area_A2": 108.7, "excess_volume_A3_per_A2": 0.39, "disturbed_atoms_per_nm2": 42.3, "thickness_of_their_layer_A": 7.1, "change_in_pairs_within_2.92_A_per_nm2": {"Si–Si": -8.3, "Si–W": -18.4, "W–W": 0.0}, "shortest_distances_A": {"Si–Si": {"here": 2.25, "in_the_bulk": 2.58}, "Si–W": {"here": 2.45, "in_the_bulk": 2.61}, "W–W": {"here": 2.94, "in_the_bulk": 3.21}}, "roomiest_hole's_distance_to_its_atoms_A": {"here": 2.2, "in_the_bulk": 1.74}}, "structure": {"repeat_in_the_plane_A": [[9.077, 0.0, 0.0], [4.5044, 11.9793, 0.0]], "lower_crystal": {"fills_the_heights_below_A": -0.129, "vectors_A": [[-4.5385, 0.0, 0.0], [0.0341, -11.9793, 0.0], [2.263, 2.1427, 0.7384]], "atoms_A": [["W", 2.252, 5.99, 0.0], ["Si", 2.25, 6.837, -2.472], ["Si", 2.249, 7.674, -4.912]]}, "atoms_between_A": [["W", 2.252, 5.99, 0.0], ["W", 6.791, 5.99, 0.0], ["Si", 9.05, 10.69, 0.262], ["Si", 4.508, 10.695, 0.264], ["Si", 6.796, 3.422, 0.47], ["Si", 2.257, 3.435, 0.485], ["W", 4.515, 8.134, 0.743], ["W", 9.058, 8.132, 0.751], ["Si", 6.803, 0.848, 0.985], ["Si", 2.262, 0.864, 0.999], ["Si", 4.521, 5.572, 1.219], ["Si", 9.066, 5.569, 1.225], ["W", 11.313, 10.263, 1.48], ["W", 6.785, 10.278, 1.494], ["Si", 4.524, 3.001, 1.732], ["Si", 9.065, 2.999, 1.732], ["Si", 6.792, 7.719, 1.962], ["Si", 11.327, 7.707, 1.972], ["W", 4.524, 0.427, 2.21], ["W", 9.077, 0.439, 2.212], ["Si", 6.797, 5.135, 2.456], ["Si", 2.259, 5.151, 2.486], ["Si", 4.51, 9.866, 2.718], ["Si", 9.048, 9.846, 2.722], ["W", 6.798, 2.568, 2.918], ["W", 2.256, 2.579, 2.958], ["Si", 4.524, 7.297, 3.22], ["Si", 9.071, 7.272, 3.229], ["Si", 6.809, 0.007, 3.429], ["Si", 2.253, 0.023, 3.454], ["W", 4.52, 4.732, 3.677], ["W", 9.081, 4.716, 3.691], ["Si", 11.311, 9.393, 3.964], ["Si", 6.78, 9.436, 3.979], ["Si", 4.511, 2.156, 4.18], ["Si", 9.061, 2.155, 4.195], ["W", 6.813, 6.865, 4.413], ["W", 11.333, 6.868, 4.469], ["Si", 9.025, 11.606, 4.679], ["Si", 4.511, 11.598, 4.736], ["Si", 6.811, 4.251, 4.847], ["Si", 2.263, 4.3, 4.947], ["W", 4.491, 9.029, 5.181], ["W", 9.064, 8.969, 5.279], ["Si", 6.771, 1.718, 5.4], ["Si", 2.217, 1.734, 5.466], ["Si", 4.54, 6.481, 5.659], ["Si", 9.104, 6.429, 5.714], ["W", 11.313, 11.143, 5.811], ["W", 6.752, 11.144, 5.956], ["Si", 4.559, 3.877, 6.148], ["Si", 9.095, 3.832, 6.209], ["Si", 6.711, 8.538, 6.333], ["Si", 11.397, 8.695, 6.544], ["W", 4.481, 1.359, 6.609], ["W", 9.04, 1.363, 6.676], ["Si", 6.853, 5.853, 6.731], ["Si", 2.329, 6.0, 6.944], ["Si", 9.074, 10.78, 7.002], ["W", 6.783, 3.425, 7.232], ["Si", 4.394, 10.917, 7.332], ["W", 2.344, 3.434, 7.401], ["Si", 6.587, 0.617, 7.778], ["Si", 4.508, 8.185, 7.805], ["Si", 8.932, 8.017, 7.948], ["Si", 2.123, 0.896, 7.957], ["W", 4.678, 5.598, 8.054], ["W", 9.021, 5.47, 8.123], ["Si", 6.519, 9.936, 8.22], ["Si", 4.822, 3.161, 8.718], ["Si", 6.847, 6.769, 8.882], ["Si", 11.416, 9.615, 8.901], ["Si", 7.821, 2.036, 9.082], ["Si", 8.851, 11.027, 9.229], ["Si", 2.254, 5.15, 9.24], ["W", 4.654, 10.13, 9.865], ["W", 9.962, 2.923, 9.915], ["W", 3.608, 1.361, 9.947], ["W", 6.934, 4.367, 10.011], ["W", 10.346, 7.376, 10.05], ["W", 7.635, 8.861, 10.135], ["W", 11.023, 11.854, 10.177], ["Si", 4.389, 5.699, 10.482], ["Si", 8.887, 0.555, 10.783], ["Si", 9.227, 5.173, 10.85], ["Si", 6.901, 11.18, 10.859], ["Si", 5.874, 2.182, 10.9], ["Si", 3.479, 8.197, 10.913], ["Si", 9.876, 9.694, 11.018], ["Si", 3.068, 3.613, 11.061], ["Si", 6.641, 6.716, 11.22], ["Si", 1.913, 1.529, 11.867], ["Si", 5.829, 9.013, 11.896], ["Si", 8.202, 3.021, 11.93], ["Si", 4.754, 0.046, 11.967], ["Si", 12.144, 10.512, 11.968], ["Si", 2.375, 6.059, 11.989], ["Si", 8.792, 7.524, 11.999], ["Si", 5.464, 4.405, 12.11], ["W", 4.739, 6.836, 12.897], ["W", 5.316, 11.353, 12.943], ["W", 10.451, 3.877, 12.965], ["W", 4.215, 2.366, 12.968], ["W", 7.074, 0.884, 12.971], ["W", 8.14, 9.868, 12.988], ["W", 11.011, 8.36, 12.999], ["W", 7.63, 5.349, 13.01], ["Si", 9.322, 1.712, 13.923], ["Si", 3.062, 0.228, 13.931], ["Si", 4.183, 9.219, 13.943], ["Si", 10.411, 10.72, 13.949], ["Si", 3.628, 4.714, 13.964], ["Si", 7.028, 7.731, 13.966], ["Si", 9.871, 6.213, 13.984], ["Si", 6.513, 3.18, 13.99], ["Si", 6.451, 10.099, 14.921], ["Si", 12.698, 11.586, 14.925], ["Si", 5.361, 1.091, 14.927], ["Si", 9.291, 8.605, 14.933], ["Si", 2.51, 2.594, 14.934], ["Si", 5.918, 5.582, 14.938], ["Si", 3.057, 7.096, 14.945], ["Si", 8.777, 4.078, 14.961], ["W", 5.318, 7.932, 15.905], ["W", 4.782, 3.446, 15.923], ["W", 8.712, 10.946, 15.924], ["W", 1.384, 0.453, 15.931], ["W", 8.174, 6.442, 15.931], ["W", 7.637, 1.939, 15.938], ["W", 11.567, 9.439, 15.939], ["W", 1.954, 4.952, 15.957]], "upper_crystal": {"fills_the_heights_above_A": 16.428, "vectors_A": [[-2.8408, 1.4974, 0.0], [-0.5545, -4.4922, 0.0], [0.5724, 1.0849, 2.9682]], "atoms_A": [["W", 11.57, 9.437, 15.931], ["Si", 10.439, 7.293, 16.925], ["Si", 9.323, 5.179, 17.906]]}}, "notes_on_the_results": {"doubts": ["Fewer than two of the independent searches ended on a form that r²SCAN puts within 0.03 J/m² of this one, so a lower one may well exist.", "In r²SCAN, PBEsol, LAK and PBEsol+SOC: a crystal has few channels. "]}, "run_times": ["r²SCAN relaxation of the bulk, in our DFT code (3 atoms): 50 s on 16 vCPUs (AMD EPYC).", "r²SCAN relaxation of the two strained crystals, in our DFT code (3 atoms): 36 s on one H100.", "search for the boundary's low forms, on the learned potentials PET-MAD-XS and PET-MAD, 5 runs: 6,044 to 6,114 s each on 32 vCPUs (AMD EPYC).", "anneals by molecular dynamics, and relaxations with a learned potential, and not DFT, 3 runs (252 to 264 atoms): 550 to 774 s each on one shared H100.", "r²SCAN relaxation of a form of the boundary, in our DFT code, 27 runs (252 to 264 atoms): 12 to 24 s each on one H100.", "r²SCAN single points of the grains' perfect crystals, in our DFT code, 2 runs (3 atoms): 9 to 19 s each on one H100.", "r²SCAN single point of the bicrystal, in our DFT code, 2 runs (252 to 264 atoms): 79 to 90 s each on one H100.", "PBEsol relaxation of the bulk, in our DFT code (3 atoms): 18 s on one H200.", "PBEsol single point of the bicrystal, in our DFT code (252 atoms): 27 s on one H100.", "PBEsol single points of the grains' perfect crystals, in our DFT code (3 atoms): 11 s on one H100.", "RPBE relaxation of the bulk, in our DFT code (3 atoms): 15 s on one H200.", "RPBE single point of the bicrystal, in our DFT code (252 atoms): 46 s on one H100.", "RPBE single points of the grains' perfect crystals, in our DFT code (3 atoms): 11 s on one H100.", "r²SCAN transmission in our DFT code, 2 runs (453 to 454 atoms): 293 to 316 s each on one H100.", "PBEsol transmission in our DFT code (453 atoms): 288 s on one H100.", "LAK transmission in our DFT code (453 atoms): 545 s on one H100.", "PBEsol+SOC transmission in our DFT code (453 atoms): 2,546 s on one H100."]}